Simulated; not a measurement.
{"formula": "CdPtF6", "space_group": "P-31c", "property": "relaxed structure and formation energy", "method": {"name": "r²SCAN", "program": "our DFT code", "known_error": "On oxides and halides in our tests, it missed measured formation enthalpies by 0.07 eV per atom and volumes by 1% on average. Its competing phases and elements may have used any of our builds. Put on one zero, their energies agreed within 0.13 meV per atom in nine of ten, but about one magnetic run in fifty ended in another state."}, "notes": ["A learned potential took the relaxation's first steps, and DFT finished it. No distortion of lower symmetry was looked for, except any that an order of spins or orbitals brings, so the crystal may be unstable against one.", "The values with spin–orbit coupling rest on a further run, with no atom moved. All the others leave it out. In our tests on six compounds, our DFT code and VASP differed by 0.01 eV per atom on average in the coupling's effect on the formation energy.", "The hull is built from a list of measured and predicted phases of these elements, in the same method. Most of those were relaxed by a learned potential and then loosely by DFT, which in a few left the potential's cell as it was.", "In our tests the cohesive energies of 22 transition metals missed by 0.4 eV per atom on average, and a compound carries its elements' errors in proportion.", "The formation energy is relative to hcp Cd, fcc Pt and F₂ molecules.", "In our tests on compounds of Rh, Ir, Pd, Pt or Au with oxygen or a halogen, the gap in r²SCAN was typically 30 to 50% narrower than HSE06's, which may itself be too wide.", "With spin–orbit coupling a gap in r²SCAN is usually too narrow, so it needn't be nearer the real one than the gap without."], "values": {"formation_energy_eV_per_atom": -1.922, "energy_above_hull_meV_per_atom": 0, "cohesive_energy_eV_per_atom": 3.42, "band_gap_eV": 2.78, "gap_is_direct": false, "least_direct_gap_eV": 2.79, "density_g_per_cm3": 6.37, "volume_Å3_per_atom": 13.73, "magnetic_order": "none", "formation_energy_with_spin_orbit_eV_per_atom": -1.939, "band_gap_with_spin_orbit_eV": 2.56, "least_direct_gap_with_spin_orbit_eV": 2.63, "dimensions_of_bonding": 3, "is_polar": false, "nearest_neighbours_Å": {"Pt–F": 1.94, "Cd–F": 2.23}, "neighbours": {"Cd": "6 F at 2.23 Å [CdF₆ octahedron]", "Pt": "6 F at 1.94 Å [PtF₆ octahedron]", "F": "1 Pt at 1.94 Å and 1 Cd at 2.23 Å (Pt–F–Cd 133°)"}, "shortest_distances_of_other_pairs_Å": {"Cd–Pt": 3.83}, "lowest_mixture_of_other_formulas": [{"formula": "PtF4", "space_group": "Fdd2", "share_of_atoms": 0.625, "formation_energy_eV_per_atom": -1.44, "structure_is_from": "the Materials Project"}, {"formula": "CdF2", "space_group": "Fm-3m", "share_of_atoms": 0.375, "formation_energy_eV_per_atom": -2.495, "structure_is_from": "the Materials Project"}], "energy_above_that_mixture_meV_per_atom": -86}, "measured": ["Measured on CdPtF6 (LiSbF6 type, R-3): density 6.28 g/cm³ (powder).", "Measured on CdPtF6 (R-3): volume 13.82 Å³/atom (diffraction)."], "structure": {"cell": {"a": 5.076, "c": 9.846}, "sites": [["Cd", "2c", "1/3", "2/3", 0.25], ["Pt", "2b", 0, 0, 0], ["F", "12i", 0.0124, 0.3153, 0.6163]], "relaxed_in": "r²SCAN", "before_relaxation": {"source": "a calculated one from the Alexandria database", "space_group": "P-31c", "cell": {"a": 5.219, "c": 9.918}, "sites": [["Cd", "2c", "1/3", "2/3", 0.25], ["Pt", "2b", 0, 0, 0], ["F", "12i", 0.0093, 0.3113, 0.6165]]}}, "notes_on_the_results": {"notes": ["Through its 6 F, Cd shares corners with 6 Pt. Through its 6 F, Pt shares corners with 6 Cd.", "Another structure of this formula, a measured one (COD 1536607) in space group R-3, lies 1 meV per atom below the crystal, which counts as a tie, and has nearly the same volume.", "No moments survive from a start with parallel spins.", "The band gap is indirect, from a point near k = (0.62, −0.29, 0.07) to M. The least direct gap lies at M. Here k is in the reciprocal axes of the conventional cell."]}, "run_times": {"relaxation_and_ground_state": ["The learned potential PET-MAD, first guess at the structure, which DFT may not use (16 atoms): 16 s on 4 vCPUs (AMD EPYC).", "Our DFT code, r²SCAN single point, 3 runs (16 atoms): from 6 s (32 k-points) to 16 s (256 k-points) on 4 vCPUs (Intel Xeon), summing to 31 s.", "Our DFT code, r²SCAN relaxation (16 atoms, 48 k-points, 6 steps): 15 s on 4 vCPUs (Intel Xeon).", "Our DFT code, r²SCAN single point with band energies, 2 runs (16 atoms, 48 k-points): 12 s (bands at 19 k-points) and 20 s (bands at 51 k-points) on 4 vCPUs (Intel Xeon).", "Our DFT code, r²SCAN+SOC single point with band energies, 2 runs (16 atoms, 32 k-points): 8 s (bands at 8 k-points) and 11 s (with a search for the band edges over many further k-points) on 16 vCPUs (Intel Xeon).", "Together these used 11 vCPU-minutes."]}}